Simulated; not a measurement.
{"formula": "Nb2Pd", "space_group": "Fmmm", "property": "Bader charges", "method": {"name": "r²SCAN, with Bader's analysis of the density", "program": "our DFT code", "known_error": "In our tests on over 100 crystals, our DFT code's and VASP's mean charges of an element differed by 0.01 e in the median, and by about 0.3 e at most, in perchlorates, where our DFT code's match a calculation with all the electrons."}, "notes": ["A Bader charge is not an oxidation state: in a salt it's usually smaller, and in an alloy it also counts how the atoms share the space.", "Our own script averages the atoms' charges, and gives any maximum of the density on a bond between two like atoms of a non-metal or metalloid to those atoms.", "Electrons between the atoms, as in an electride, count as an atom's unless the density has a maximum there."], "structure": {"cell": {"a": 3.603, "b": 4.281, "c": 13.051}, "sites": [["Nb", "8i", 0, 0, 0.3375], ["Pd", "4a", 0, 0, 0]], "relaxed_in": "r²SCAN", "starting_structure": "a calculated one from the Materials Project"}, "values": {"mean_charges_e": {"Nb": 0.43, "Pd": -0.86}, "mean_basin_volumes_Å3": {"Nb": 16.2, "Pd": 18.0}}, "ground_state": {"method": "r²SCAN", "program": "our DFT code", "energy_above_hull_meV_per_atom": 0, "magnetic_order": "none"}, "run_times": {"this_property": ["Our DFT code, r²SCAN single point with Bader charges (3 atoms, 4,608 k-points): 22 s on 4 vCPUs (AMD EPYC)."]}}